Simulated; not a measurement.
{"formula": "Hf2ZrZn", "space_group": "P2/m", "property": "optical response and colour of a metal", "method": {"name": "r²SCAN", "program": "dft", "known_error": "In our tests on 21 metals, its reflectance near 633 nm missed the measured one by 4 percentage points in the median, but by 19 to 28 in copper, TiN and AuAl₂, and in an earlier test by 38 in VN."}, "notes": ["The spectrum is that of independent particles, without local fields or spin–orbit coupling. The free electrons' damping isn't calculated, but taken as 0.1 eV. The transitions between bands are smeared by 0.1 eV, and their lifetimes, which would smooth peaks and dips, are left out.", "A reflectance is a flat surface's at normal incidence, and the colour is that of its mirror reflection in daylight. They and ε are means over polarisations. The film is free-standing and has that mean ε, and the sunlight is AM1.5G. The sphere is far smaller than the wavelength, and a value for a range is a mean over photon energy.", "The lowest plasmon is taken as the first energy at which ε₁ rises through zero with an ε₂ under 2, or under 5 if that zero is sharp. The strongest peak of energy loss can lie far higher. Over 8 eV ε₁ often grazes zero, so the plasmon can be many eV wide, and another zero could have counted. Its energy hasn't been tested against measurement."], "values": {"unscreened_plasma_energy_of_free_electrons_eV": 2.46, "least_unscreened_plasma_energy_over_polarisations_eV": 1.78, "polarisation_of_plasmon_and_onset": "in the direction in which the crystal conducts best", "lowest_plasmon_eV": 16.17, "interband_onset_eV": null, "reflectance_percent": {"450 nm": 56, "550 nm": 55, "633 nm": 54, "650 nm": 55}, "permittivity_at_633_nm": {"ε1": 3.0, "ε2": 24}, "interband_ε2": {"0.5 eV": 63, "0.75 eV": 46, "1 eV": 47, "1.25 eV": 36, "1.5 eV": 27, "2 eV": 23, "3 eV": 18, "5 eV": 6.7}, "colour_CIELAB": {"L*": 79, "a*": -1, "b*": -1, "C*": 1}, "sunlight_absorbed_by_an_opaque_piece_percent": 41, "daylight_through_a_10_nm_film_percent": 19, "width_of_hyperbolic_range_eV": 0.0, "absorption_of_a_small_sphere_in_water_um2_per_um3": {"400 to 700 nm": 12, "700 to 1350 nm": 4.3}, "mean_interband_ε2_from_800_to_2500_nm": 43}, "structure": {"cell": {"a": 4.976, "b": 3.177, "c": 10.344, "beta": 91.27}, "sites": [["Hf", "2m", 0.2426, 0, 0.3247], ["Hf", "2n", 0.2541, 0.5, 0.5907], ["Zr", "2m", 0.2725, 0, 0.8659], ["Zn", "2n", 0.2175, 0.5, 0.092]], "relaxed_in": "r²SCAN", "starting_structure": "a calculated one from the Alexandria database"}, "ground_state": {"method": "r²SCAN", "program": "dft", "energy_above_hull_meV_per_atom": 34, "magnetic_order": "none"}, "notes_on_the_results": {"notes": ["The free electrons' plasma energy is 2.46 eV (2.8 along a, 2.7 along b and 1.8 along c). The plasmon is given for light polarised in the direction in which the crystal conducts best. That polarisation's ε₁ first rises through zero at 0.35 eV, but with an ε₂ of 98 that is too damped to count as a plasmon. The lowest zero that is sharp, or has little loss, is the plasmon at 16.17 eV.", "For light polarised in the direction in which the crystal conducts best, the ε₂ of the transitions between bands is already over 1 at 0.3 eV, the lowest energy that is looked at, so no onset is given. A clear window, in which it stays under 1 just above the plasmon, is looked for only where the plasmon lies under 5 eV.", "At 633 nm, depending on the polarisation, the reflectance runs from 52 to 57%, a contrast of 5 points.", "The absorption of a small sphere of it in water has no strong, clear peak between 0.5 and 5 eV, but rises to 76 μm² per μm³ by 5 eV. The sphere's plasmon needs ε₁ near −3.5 and a small ε₂.", "From 0.96 eV to 1.91 eV, ε₁ is negative for one polarisation and positive for another, and that is the widest of several such stretches. But to count as hyperbolic it has to be larger in size than ε₂ in both, and no such range is 0.05 eV wide. Within that stretch it comes nearest at 1.24 eV, where ε is −11 + 39i at 18° from a and 9.6 + 35i along b."]}, "run_times": {"this_property": ["r²SCAN single point with independent-particle optics (8 atoms, 360 k-points, 180-point k-mesh for the optics, 156 bands, k·p interpolation between the k-points): 3.1 min on 4 vCPUs (Intel Xeon)."]}}